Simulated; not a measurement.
{"formula": "Ba3In8Sn3", "space_group": "Immm", "property": "relaxed structure and formation energy", "method": {"name": "r²SCAN", "program": "dft", "known_error": "On alloys and other crystals with few anions or none in our tests, it missed measured formation enthalpies by 0.05 eV per atom and volumes by 1.5% on average. Its competing phases and elements may have used any of our builds. Put on one zero, their energies agreed within 0.13 meV per atom in nine of ten, but about one magnetic run in fifty ended in another state."}, "notes": ["A learned potential took the relaxation's first steps, and DFT finished it. No distortion of lower symmetry was looked for, except any that an order of spins or orbitals brings, so the crystal may be unstable against one.", "The values with spin–orbit coupling rest on a further run, with no atom moved. All the others leave it out.", "The hull is built from a list of measured and predicted phases of these elements, in the same method. Most of those were relaxed by a learned potential and then loosely by DFT, which in a few left the potential's cell as it was.", "The states at the Fermi level are averaged over about 0.1 eV.", "A label such as Ba1 counts that element's sites, in the structure's order.", "The formation energy is relative to bcc Ba, tetragonal In and grey Sn.", "Our list of phases has no other structure of this formula, so none was compared.", "r²SCAN puts grey tin, the reference for Sn, about 0.1 eV per atom too far below white tin, the metal (against the real difference in Mehl et al., arXiv:2010.07168). So a metal's formation energy can be about 0.1 eV too high for each Sn atom, as our fit to measured intermetallics also finds, with a wide scatter. That changes its energy above the hull only where elemental Sn is a competing phase."], "values": {"formation_energy_eV_per_atom": -0.46, "energy_above_hull_meV_per_atom": 55, "cohesive_energy_eV_per_atom": 2.97, "band_gap_eV": 0.0, "states_at_fermi_level_per_eV_per_atom": 0.36, "unenhanced_sommerfeld_coefficient_mJ_per_K2_per_mol_of_atoms": 0.85, "density_g_per_cm3": 6.58, "volume_Å3_per_atom": 30.4, "magnetic_order": "none", "formation_energy_with_spin_orbit_eV_per_atom": -0.463, "band_gap_with_spin_orbit_eV": 0.0, "states_at_fermi_level_with_spin_orbit_per_eV_per_atom": 0.36, "dimensions_of_bonding": 3, "is_polar": false, "nearest_neighbours_Å": {"In–In": 2.91, "In–Sn": 3.02, "Ba–Sn": 3.63, "Ba–In": 3.67}, "neighbours": {"Ba1": "12 In (4 at 3.77 and 8 at 3.80 Å) and 4 Sn at 4.12 Å", "Ba2": "4 Sn (2 at 3.63 and 2 at 3.68 Å) and 10 In (4 at 3.67, 4 at 3.71 and 2 at 3.98 Å)", "In1": "3 In (2 at 3.01 and 1 at 3.02 Å), 3 Sn (2 at 3.35 and 1 at 3.42 Å) and 4 Ba (2 at 3.67, 1 at 3.77 and 1 at 3.98 Å) [2 more In at 3.96 Å]", "In2": "4 In (1 at 2.91, 2 at 3.01 and 1 at 3.02 Å), 1 Sn at 3.02 Å and 4 Ba (2 at 3.71 and 2 at 3.80 Å)", "Sn1": "4 In at 3.42 Å, 4 Sn at 3.51 Å and 4 Ba at 3.68 Å [cuboctahedron]", "Sn2": "6 In (2 at 3.02 and 4 at 3.35 Å), 2 Sn at 3.51 Å and 4 Ba (2 at 3.63 and 2 at 4.12 Å) [distorted cuboctahedron]"}, "lowest_mixture_of_other_formulas": [{"formula": "BaIn4", "space_group": "I4/mmm", "share_of_atoms": 0.714, "formation_energy_eV_per_atom": -0.513, "structure_is_from": "the Materials Project"}, {"formula": "BaSn2", "space_group": "P-3m1", "share_of_atoms": 0.214, "formation_energy_eV_per_atom": -0.696, "structure_is_from": "the Materials Project"}, {"formula": "Sn", "share_of_atoms": 0.071}], "energy_above_that_mixture_meV_per_atom": 55}, "structure": {"cell": {"a": 5.052, "b": 11.381, "c": 14.804}, "sites": [["Ba", "2a", 0, 0, 0], ["Ba", "4i", 0, 0, 0.3189], ["In", "8l", 0, 0.2695, 0.1479], ["In", "8l", 0, 0.372, 0.3358], ["Sn", "2d", 0.5, 0, 0.5], ["Sn", "4h", 0, 0.2144, 0.5]], "relaxed_in": "r²SCAN", "before_relaxation": {"source": "a calculated one from the Alexandria database", "space_group": "Immm", "cell": {"a": 5.13, "b": 11.404, "c": 14.85}, "sites": [["Ba", "2a", 0, 0, 0], ["Ba", "4i", 0, 0, 0.3162], ["In", "8l", 0, 0.2714, 0.1454], ["In", "8l", 0, 0.3709, 0.3355], ["Sn", "2d", 0.5, 0, 0.5], ["Sn", "4h", 0, 0.2096, 0.5]]}}, "notes_on_the_results": {"notes": ["The relaxed crystal is itself among the listed phases, one from Alexandria.", "No moments survive from a start with parallel spins."]}, "run_times": {"relaxation_and_ground_state": ["The learned potential PET-MAD, first guess at the structure, which DFT may not use (14 atoms): 10 s on 4 vCPUs (Intel Xeon).", "r²SCAN single point, 2 runs (14 atoms): 15 s (80 k-points, light settings) and 22 s (24 k-points, spin-polarised) on 4 vCPUs (Intel Xeon).", "r²SCAN single point, 2 runs (14 atoms): 8 s (80 k-points, spin-polarised, light settings) and 9 s (288 k-points) on 16 vCPUs (AMD EPYC).", "r²SCAN relaxation, 2 runs (14 atoms, 5 steps): 10 s (96 k-points) and 24 s (288 k-points) on 16 vCPUs (AMD EPYC).", "r²SCAN single point with band energies (14 atoms, 135 k-points, bands at 114 k-points): 21 s on 16 vCPUs (AMD EPYC).", "r²SCAN single point with density of states (14 atoms, 60 k-points, 480-point k-mesh for the density of states): 14 s on 16 vCPUs (AMD EPYC).", "r²SCAN+SOC single point with density of states (14 atoms, 60 k-points, 480-point k-mesh for the density of states): 44 s on 16 vCPUs (AMD EPYC).", "Together these used 38 vCPU-minutes."]}}